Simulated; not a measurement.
{"film": "amorphous InGaZnO₄ (cooled at 3 K/ps)", "defect": "two H in an oxygen vacancy", "method": "Plane-wave PAW DFT in VASP 6.6.1, with the potentials In_d, Ga_d_GW, Zn, O and H, at 450 eV, in a periodic amorphous cell of about 72 metal atoms, made self-consistent at the one k-point (¼, ¼, ¼). Each run begins with a rough one in PBEsol, which in a charged cell gives a BRMIX warning, as it starts from neutral atoms. Every run is a single point at a structure that r²SCAN relaxed in our DFT code, in a cell that a learned potential had quenched. A defect's structure is a minimum from a search about one site. It needn't be the lowest there, nor its charge the stable one. The cell has one defect for about 100 O, and a uniform background cancels any charge. Its O are matched to the perfect film's by the least movement, which also names any vacant site, and a distance from the defect is from the nearest of that site and its H. r²SCAN and LAK are meta-GGAs, and HSE06 is a screened hybrid. A quadrupole coupling, as NMR sees it, is C_Q = eQV_zz/h, where V_zz is the largest principal value in size of the electric field gradient at the nucleus, with the atoms at rest and no spin. η is that tensor's asymmetry, from 0 to 1, and near 1 the sign of C_Q means little. Q is 2.85783 for ²H, −25.58 for ¹⁷O, 772 for ¹¹⁵In, 107 for ⁷¹Ga and 122 for ⁶⁷Zn, in mb (Pyykkö, Mol. Phys. 116, 1328, 2018), the last good to 8%. The cores are frozen, so their polarisation is left out. The atoms described are any H, any hydroxyl's O, the nearest metal to any H on metal and, where electrons are trapped, the nearby metal or pair of metals whose spheres gain most s electrons in r²SCAN. Beside an H, those must also match the metals that hold the electrons in our DFT code. If that leaves no O or no metal, the most changed one is added, which is that within 4 Å whose 1s level the defect moves most, up or down. In, Ga and Zn count as bonded to O within 2.65, 2.35 and 2.5 Å, and to H within 2.45, 2.2 and 2.25, and H to O within 1.3.", "film's_making": "The film is modelled by 8 cubic, periodic and stoichiometric cells of 168 atoms, with no surface and no hydrogen of their own. A learned potential cooled each from a melt, at 3 K/ps from 1,900 to 700 K, at no pressure. r²SCAN relaxed the cells to zero pressure, though a cube keeps a shear stress of about 1 GPa, and aged them: it put a vacancy (neutral, and +2) or a proton at each O, or a hydride beside each metal atom, relaxed, undid that and relaxed again, and kept any form that was over 0.04 eV lower with no O–O or metal–metal bond. A wider search can still find lower ones. A sputtered or ALD film isn't made so, and its structure may differ.", "known_errors": "Against PySCF's r²SCAN with all electrons in 11 small molecules, the gradients at In, Ga and Zn were on average 10 to 12% too small with the usual potentials, and 2 to 4% with semicore ones, which free the next s and p shells. With either they were about 4% too small at O, and 3% too large at H. In four cells of amorphous InGaZnO₄, semicore potentials raised In's by 10%, Ga's by 9% and Zn's by 4%. No value here is corrected for that. In five defects' cells with the usual potentials, a cutoff of 600 eV or four k-points moved an element's in r²SCAN by under 1% on average. No larger cell was tried, and no second code has repeated a film.", "lab_check": "Against seven measured couplings of Zn, Ga and O in crystalline oxides and hydroxides, r²SCAN's median miss was 20%, which misses our bar of 15%, LAK's 20% and HSE06's 18%. r²SCAN's were 20 to 26% too small at three Ga, 43% at the one Zn, and up to 17% too large at three O. With semicore potentials, which we tried afterwards, its median miss was 18%. We found none at In or H, or in a film.", "series": "Quadrupole couplings: pairs of H in oxygen vacancies in amorphous InGaZnO₄ (cooled at 3 K/ps)", "cell": {"name": "cell 5, site 91", "atoms_with_no_defect": "In24 Ga24 Zn24 O96", "side_Å": 12.88, "film's_density_g/cm³": 5.88}, "charge": "+2", "hydrogen_is": "one H on metal and a hydroxyl", "metals_about_the_vacant_site_in_the_perfect_film": "InGaZn", "atoms_within_4_Å_of_the_defect_or_described_below,_by_their_numbers_in_this_cell,_xyz_in_Å": "the vacant site: 0.57 0.03 0.43; H 167: 0.00 0.00 0.00; H 168: -1.36 3.48 -0.40; O 141: -1.67 2.57 -0.43; Ga 33: -1.21 -0.96 0.62; In 12: 1.01 1.69 -0.53; O 145: 0.32 2.24 1.45; O 127: -0.25 5.59 -1.04; Zn 49: 1.38 1.06 2.54; Zn 62: -3.54 2.52 -1.18; Zn 53: -2.24 1.81 1.28; O 105: 2.50 0.25 -1.47; O 159: -0.44 -2.54 1.09; O 130: -2.80 5.68 0.71; O 166: -2.08 -0.05 1.98; Zn 57: 1.50 -1.94 2.34; Zn 48: -0.89 6.10 0.78; O 125: -2.60 -1.17 -0.58; O 147: 0.93 -2.10 -1.80; Ga 42: 2.56 -1.56 -1.03; O 123: 0.59 -0.42 3.35; O 104: 0.57 2.42 -2.38; Zn 68: -0.87 3.36 -3.33; O 103: -2.75 3.20 -3.14; O 82: 2.26 -2.70 0.44; O 107: -0.96 4.99 2.50; Ga 26: 0.50 3.89 2.38; O 144: -1.08 0.02 -3.27; Ga 37: 0.22 -1.23 -3.22; Ga 31: -3.53 4.69 2.06; O 98: -3.17 2.92 2.57; O 93: -4.12 1.44 0.41; O 111: -4.69 4.12 -1.50; O 138: 2.99 2.63 -0.37; Zn 59: -2.71 -0.59 -2.47; O 139: 3.13 1.76 2.62; O 84: 4.40 -0.24 0.41; O 134: 1.78 4.74 1.43; In 11: 0.47 -3.79 -0.59; In 1: -4.13 6.19 -0.71; In 15: -1.28 -5.97 -2.36", "nuclei": [{"nucleus": "²H of atom 167", "is": "an H on metal", "neighbours_(and_how_many_O_each_metal_has)": "Ga at 1.66 Å (3 O), In at 2.04 Å (4 O); nearest O at 2.69 and 2.80 Å", "C_Q_MHz": {"r²SCAN": 0.078, "LAK": 0.081, "HSE06": 0.08}, "η": {"r²SCAN": 0.04, "LAK": 0.04, "HSE06": 0.04}}, {"nucleus": "²H of atom 168", "is": "a hydroxyl's H", "neighbours_(and_how_many_O_each_metal_has)": "nearest O at 0.968 and 2.46 Å; its O has Zn at 1.96 Å (4 O), Zn at 2.01 Å (5 O)", "C_Q_MHz": {"r²SCAN": 0.295, "LAK": 0.296, "HSE06": 0.296}, "η": {"r²SCAN": 0.02, "LAK": 0.02, "HSE06": 0.02}}, {"nucleus": "¹⁷O of atom 141", "is": "a hydroxyl's O", "neighbours_(and_how_many_O_each_metal_has)": "Zn at 1.96 Å (4 O), Zn at 2.01 Å (5 O); H at 0.968 Å", "from_the_defect_Å": 0.97, "in_the_perfect_film": "Zn at 2.00 Å (5 O), Zn at 2.02 Å (5 O), Zn at 2.05 Å (4 O), In at 2.18 Å (5 O)", "moved_from_there_Å": 0.78, "in_the_perfect_film_in_r²SCAN": {"C_Q_MHz": 2.56, "η": 0.51}, "C_Q_MHz": {"r²SCAN": -6.85, "LAK": -7.09, "HSE06": -6.91}, "η": {"r²SCAN": 0.19, "LAK": 0.16, "HSE06": 0.2}}, {"nucleus": "⁷¹Ga of atom 33", "is": "the nearest metal to an H on metal", "neighbours": "O at 1.82, 1.85 and 1.85 Å; H at 1.66 Å; nearest metal Zn at 3.02 Å", "from_the_defect_Å": 1.66, "in_the_perfect_film": "O at 1.83, 1.87, 1.88 and 1.88 Å; nearest metal Zn at 2.99 Å", "moved_from_there_Å": 0.22, "in_the_perfect_film_in_r²SCAN": {"C_Q_MHz": 12.3, "η": 0.76}, "C_Q_MHz": {"r²SCAN": 7.5, "LAK": 7.6, "HSE06": 8.4}, "η": {"r²SCAN": 0.98, "LAK": 0.97, "HSE06": 0.93}}], "other_atoms_within_4_Å": {"columns": "the atom (and its neighbours), its distance from the defect in Å, C_Q in MHz in the perfect film in r²SCAN, the same here in r²SCAN, LAK and HSE06, and η here in r²SCAN", "rows": ["In 12 (4 O and 1 H, was 5 O) 1.96 -299 -215 -212 -230 0.50", "O 145 (InGaZn, was InGaZn2) 2.45 -2.14 -4.46 -4.25 -4.68 0.76", "O 127 (InGaZn) 2.46 4.15 3.93 3.71 4.08 0.39", "Zn 49 (3 O, was 4 O) 2.48 24.7 58.8 59.6 59.2 0.27", "Zn 62 (5 O) 2.51 -20.1 11.6 11.8 11.8 0.82", "Zn 53 (4 O, was 5 O) 2.53 -17.9 16.9 17.2 17.3 0.52", "O 105 (InGaZn, was Ga2Zn) 2.72 -4.55 5.50 5.31 5.63 0.04", "O 159 (InGa2Zn) 2.80 -3.90 -4.66 -4.42 -4.83 0.42", "O 130 (InGaZn) 2.85 5.22 5.29 4.82 5.57 0.38", "O 166 (InGaZn, was In2GaZn) 2.87 -2.16 2.97 2.80 3.09 0.92", "Zn 57 (5 O) 2.90 -15.4 -15.3 -15.7 -15.7 0.62", "Zn 48 (4 O) 2.90 27.9 25.5 26.0 25.7 0.49", "O 125 (InGaZn2) 2.91 -2.34 -2.65 -2.54 -2.76 0.49", "O 147 (InGa2) 2.92 5.17 5.02 4.68 5.21 0.58", "Ga 42 (4 O) 2.94 27.4 22.9 22.8 23.6 0.82", "O 123 (InZn3) 2.95 -2.96 -2.98 -2.87 -3.11 0.73", "O 104 (InGaZn) 2.96 4.63 5.54 5.24 5.73 0.51", "Zn 68 (4 O) 2.98 27.1 29.9 30.6 30.3 0.46", "O 103 (Ga2Zn2) 3.10 3.42 3.14 3.00 3.21 0.36", "O 82 (In2GaZn) 3.21 3.03 -2.69 -2.59 -2.77 0.59", "O 107 (InGaZn) 3.29 3.58 3.42 3.25 -3.59 1.00", "Ga 26 (4 O) 3.36 5.8 -10.8 -10.8 -11.2 0.38", "O 144 (GaZn2) 3.45 4.36 3.89 3.67 4.00 0.34", "Ga 37 (4 O) 3.46 -17.2 -18.0 -17.9 -18.9 0.20", "Ga 31 (4 O) 3.49 -15.8 -16.9 16.9 -17.5 1.00", "O 98 (In2GaZn, was InGaZn) 3.52 2.76 1.79 1.66 1.86 0.29", "O 93 (In2Zn2) 3.53 3.20 2.54 2.38 2.68 0.41", "O 111 (In2GaZn) 3.57 2.05 -2.22 -2.09 -2.34 0.90", "O 138 (In2GaZn) 3.64 2.42 -2.05 -2.02 -2.13 0.97", "Zn 59 (4 O) 3.71 -17.1 -13.6 -13.8 -14.1 0.76", "O 139 (InGaZn) 3.79 3.71 3.34 3.17 3.42 0.29", "O 84 (InGa2) 3.84 3.13 3.46 3.25 3.63 0.43", "O 134 (InGaZn) 3.84 3.77 4.01 3.67 4.23 0.10", "In 11 (6 O) 3.87 173 164 161 173 0.56", "In 1 (5 O) 3.89 193 246 244 259 0.53", "In 15 (5 O) 3.95 -144 -142 -140 -149 0.60"]}, "run_times": ["r²SCAN ground state, with core levels and field gradients, in VASP, 2 runs (168 to 169 atoms): 610 to 863 s each on 16 vCPUs (AMD EPYC, Intel Xeon).", "LAK ground state, with core levels and field gradients, in VASP (169 atoms): 1,045 s on 16 vCPUs (AMD EPYC).", "HSE06 ground state, with core levels and field gradients, in VASP (169 atoms): 3,105 s on 16 vCPUs (Intel Xeon)."]}